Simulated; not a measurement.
{"step": "SiH4* → SiH3* + H*", "covered_by": "Br*, 8 in the cell, or 6.4 a nm²", "face": "tetragonal WSi₂(112)", "about": "Part of a network of reactions for the thermal atomic layer deposition of WSi2 on itself. The slab was cut from the crystal at rev-vdW-DF2's lattice (a = 3.226, c = 7.858 Å), and is 8.4 Å thick, with its lowest 57% of atoms held and Si outermost. In rev-vdW-DF2 it had the lowest surface energy of 19 endings of 9 low-index faces that aren't polar, each in its smallest cell, at chemical potentials midway between those of the film's equilibria with its two neighbouring solids. In rev-vdW-DF2's tests of this slab with Cl, CO and an adatom, a finer k-mesh than the energies' moved an energy of adsorption by up to 0.005 eV (0.3%), a wider cell (where the site was the same) by 0.04 eV (2.4%), and more held layers by 0.09 eV (5.5%), where the percentages are of those energies' mean size. Its outer atoms shift off their symmetric places, in patterns that lie within 0.02 eV a cell of one another. The film is taken to be this form of the crystal, though it may grow in another, or be amorphous.", "method": "Plane-wave PAW DFT in our DFT code. rev-vdW-DF2 made the structures and vibrations, from starts that learned potentials proposed, and r²SCAN+rVV10, optB88-vdW and RPBE are single points on those structures. optB88-vdW is close kin to rev-vdW-DF2, so their agreement shows little. RPBE has no dispersion, so it binds large fragments too weakly, to the slab and to each other. A star marks what is adsorbed. Energies are electronic, with no zero-point energy unless they say so. PET-MAD ran with D3 dispersion. The slab is W24Si60, with its lowest 48 atoms held, in a cell of 1.24 nm² by 25 Å, with a dipole correction. Its k-mesh is 2×2 shifted for structures and 3×3 for energies, which are extrapolated from a Gaussian smearing of 0.2 eV. Each energy had a search for lower electronic states. rev-vdW-DF2's also tested for a magnet, and the other methods have spin only where it found one. In a bond or a structure the slab's atoms are marked (s) and the layer's (l), and z is from the slab's highest atom under the layer alone. Atoms count as bonded within 1.22 times the sum of their covalent radii plus 0.1 Å, and hollows of different stacking aren't told apart. Wavenumbers are with the slab held still, so by the reduced mass the stretch of a bond to one of its atoms is too low, by up to about half where that atom is much the lighter. The layer is held still too, so the stretch of a heavy atom's bond to one of its light atoms can be several times too low. The layer's copies are spectators, and whatever the equation names is added to them. Every structure has that same count, which stay whole on the slab but are arranged anew, and its energy is taken against the layer alone, as its own search arranged it, which needn't be the lowest way. What is added can squeeze the spectators into the rest of a small cell, which can cost more than on a wide face at this coverage. Only a metal atom that is added, bare or in a complex, may bond to spectators, and not if one of its ligands is their like. Any other bond to one counts as another species, and so as another step. Whether such a layer would form, or last at a process's temperature, isn't tested here. Each reactant and product is at its lowest found, in a cell of its own with the whole layer. But SiH4* was sought by landing the free molecule, so a lower form may lie behind a barrier. A path may pass through such a form, and the values still count from the given one.", "the_layer_alone_in_rev-vdW-DF2": {"copies_by_their_bonds": {"Br to 1 Si": 6, "Br to 1 Si and 1 W": 2}, "it_rebuilds_the_face": "It moves atoms of the slab by up to about 0.9 Å."}, "search": "The learned potential PET-MAD began 18 scans and 40 guesses with the bonds half made, tried tops in 64 further arrangements of the spectators, and refined the lowest. DFT tried 3 of its lowest paths, and a lower one may exist. Moves between sites, of the spectators too, are taken to be faster than the step.", "known_errors": ["Against 15 barriers of small molecules on Ru, Rh, Ir and NiAl, derived from measurements (three are those of functionals that match molecular beams, one of them RPBE), the mean absolute error was 0.41 eV (46% of the mean size) in rev-vdW-DF2, 0.50 (55%) in r²SCAN+rVV10, 0.35 (39%) in optB88-vdW and 0.16 (18%) in RPBE. On average rev-vdW-DF2 put the 7 from the gas 0.56 eV (77%) too low, the 5 splittings on the surface 0.29 eV (31%) too low and the 3 recombinations 0.28 eV (22%) too high. In rev-vdW-DF2, 29 differences between them of over 0.2 eV (0.87 on average) were 58% off, and 86% had the right sign. So rev-vdW-DF2 missed our pass mark (0.2 eV and 25%, with differences under 50% off and 85% right in sign). RPBE met it. Trends between faces are barely tested. No measured case had a halogen, a precursor or a large ligand, or was on Mo or a silicide.", "That check is of clean faces. Among spectators only two values were checked, water's binding among O on Ru and CO's barrier to burning among O on Rh (with 0.44 of a layer, against the measured 0.5), and the mean absolute error was 0.18 eV (20% of the mean size) in rev-vdW-DF2, 0.33 (37%) in r²SCAN+rVV10, 0.18 (21%) in optB88-vdW and 0.27 (30%) in RPBE. These are too few for a pass.", "A lower arrangement may exist. A fragment that is no step's reactant has seldom had such a start.", "Of 161 random states and tops on covered faces, a search twice as long from another seed found one lower by over 0.1 eV for 29 (18%), by 1.12 eV at most, and only a higher one for 25. It found one for 1 of the 2 that had none.", "In 14 random cases with no spin in the narrower cells, VASP's r²SCAN+rVV10 gave the saddles' heights over their two ends within 0.008 eV of this program's on average (1.0% of their mean size), and 0.04 eV at worst."], "outcome": "The top is a saddle that was converged on DFT's forces, with a negative curvature along its mode. DFT relaxations from its two sides gave the structures before and after it. Those could stop at 0.05 eV/Å, so either may be a shelf and no true minimum.", "top_above_the_reactants_eV": {"covered": {"rev-vdW-DF2": 0.81, "r²SCAN+rVV10": 0.83, "optB88-vdW": 0.84, "RPBE": 1.28, "range": "0.47 eV, 50% of their mean size (0.03 eV without RPBE)"}, "clean": {"rev-vdW-DF2": 0.45, "r²SCAN+rVV10": 0.38, "optB88-vdW": 0.55, "RPBE": 0.59}}, "top_above_the_free_molecule_eV": {"covered": {"r²SCAN+rVV10": 0.59, "optB88-vdW": 0.54, "RPBE": 1.58, "signs": "agree"}, "clean": {"rev-vdW-DF2": 0.22, "r²SCAN+rVV10": 0.15, "optB88-vdW": 0.27, "RPBE": 0.7}}, "top_above_the_products_eV": {"covered": {"rev-vdW-DF2": 1.2, "r²SCAN+rVV10": 1.36, "optB88-vdW": 1.06, "RPBE": 1.16, "range": "0.30 eV, 25% of their mean size (0.30 eV without RPBE)"}, "clean": {"rev-vdW-DF2": 1.62, "r²SCAN+rVV10": 1.74, "optB88-vdW": 1.7, "RPBE": 1.77}}, "reaction_energy_eV": {"covered": {"rev-vdW-DF2": -0.39, "r²SCAN+rVV10": -0.53, "optB88-vdW": -0.22, "RPBE": 0.12, "range": "0.65 eV, 206% of their mean size (0.31 eV without RPBE)", "signs": "differ, but only by RPBE's"}, "clean": {"rev-vdW-DF2": -1.17, "r²SCAN+rVV10": -1.36, "optB88-vdW": -1.15, "RPBE": -1.18}}, "rise_of_the_top_from_the_clean_face_eV": {"r²SCAN+rVV10": 0.44, "optB88-vdW": 0.26, "RPBE": 0.89, "signs": "agree"}, "rates": {"about": "By transition-state theory, at kT/h over the highest in free energy of the top and the two sides, with no tunnelling, diffusion or count of equivalent paths. Where two fragments meet, a constant is per site, and is to be multiplied by both coverages. The adsorbate's atoms vibrate harmonically on a rigid slab, with imaginary modes and those under 50 cm⁻¹ raised to that, which understates the entropy of what is loosely bound. They leave out the layer's own vibrations and the entropy of its arrangements.", "°C": [200, 300, 400], "forward": {"rev-vdW-DF2_zero_point_change_to_the_top_eV": -0.01, "rev-vdW-DF2_prefactor_over_the_top_at_300_°C_per_s": "1.6e+11", "log10_rate_constant_per_s": {"rev-vdW-DF2": [2.7, 4.2, 5.2], "r²SCAN+rVV10": [2.5, 4.0, 5.1], "optB88-vdW": [2.5, 4.0, 5.0], "RPBE": [-2.3, 0.0, 1.7], "range": [5.0, 4.2, 3.5], "range_without_RPBE": [0.2, 0.2, 0.2]}}, "backward": {"rev-vdW-DF2_zero_point_change_to_the_top_eV": 0.01, "rev-vdW-DF2_prefactor_over_the_top_at_300_°C_per_s": "1.1e+13", "log10_rate_constant_per_s": {"rev-vdW-DF2": [0.1, 2.4, 4.0], "r²SCAN+rVV10": [-1.6, 1.0, 2.8], "optB88-vdW": [1.6, 3.6, 5.1], "RPBE": [0.6, 2.8, 4.3], "range": [3.2, 2.6, 2.3], "range_without_RPBE": [3.2, 2.6, 2.3]}}, "from_the_gas": {"about": "Of an ideal gas that is trapped at every collision, and then either leaves or takes this step, on 15 sites a nm². It assumes a free way to where the path begins, which may be a ready hole in the layer, so the real chance may be orders of magnitude lower.", "collisions_per_site_and_s_at_10_Pa": [14000.0, 13000.0, 12000.0], "log10_chance_per_collision_if_the_way_in_is_free": {"rev-vdW-DF2": [-10.1, -8.8, -7.9], "r²SCAN+rVV10": [-10.0, -8.8, -7.9], "optB88-vdW": [-9.5, -8.3, -7.5], "RPBE": [-20.6, -17.5, -15.3], "range_without_RPBE": [0.5, 0.4]}}}, "in_rev-vdW-DF2": {"apart": {"SiH4*": "it lies clear of the slab", "H*": "H to 1 W", "SiH3*": "Si to 3 Si and 1 W; H to 1 Si"}, "along_the_path": {"before": {"eV_against_the_top_on_the_structures_mesh": -0.72, "parting_Si1–H5_Å": 1.49, "bonded": "it lies clear of the slab"}, "top": {"eV_against_the_top_on_the_structures_mesh": 0.0, "parting_Si1–H5_Å": 1.57, "bonded": "no bond to the slab"}, "after": {"eV_against_the_top_on_the_structures_mesh": -0.33, "parting_Si1–H5_Å": 2.62, "bonded": "Si to 2 Si and 1 W; H to 1 Si and 1 W"}}, "at_the_top": {"bonds_to_the_slab_Å": "none, and the nearest contact is 2.19 Å", "own_bonds_Å": {"Si1–H2": 1.49, "Si1–H3": 1.49, "Si1–H4": 1.48, "Si1–H5": 1.57}, "bader_charge_e": 0.01, "bader_charges_e": {"Si1": 2.56, "H2": -0.65, "H3": -0.63, "H4": -0.66, "H5": -0.61}, "work_function_eV": {"the_layer_alone": 5.37, "with_it": 5.09}, "wavenumbers_cm-1": "34i 133 159 269 408 433 760 826 846 892 924 1569 2170 2195 2275", "to_the_nearest_spectators_Å": ["H4–Br(l) 2.66", "H4–Br(l) 2.69", "H2–Br(l) 2.97"], "structure_Å": "Si1 0.00 0.00 2.18; H2 -1.41 0.40 1.92; H3 0.17 -0.69 3.49; H4 0.88 1.18 2.13; H5 0.45 -0.83 0.93; Br(l) 0.76 3.82 2.39; Br(l) 3.40 1.49 1.26; Br(l) -4.35 0.64 2.19"}}, "notes": ["The two faces' tops are bound in unlike ways, so their difference includes a change of path.", "In RPBE the reactant lies above the free molecule at this structure, so barriers and rates from that state mean little there."], "doubts": ["Some of these results are doubtful; see the notes after them."], "notes_on_the_results": {"doubts": ["SiH4*, with the layer, moves an atom of the slab by about 0.97 Å, so it doesn't simply lie on the face as that was cut.", "H*, with the layer, moves an atom of the slab by about 1.59 Å, so it doesn't simply lie on the face as that was cut.", "SiH3*, with the layer, moves an atom of the slab by about 1.2 Å, so it doesn't simply lie on the face as that was cut.", "In rev-vdW-DF2 2 of 3 starts of SiH3* on the clean face didn't stay as they were. The lowest of those became SiH2* + H*, 0.44 eV below the given state, which may be short-lived.", "The top, with the layer, moves an atom of the slab by about 1.2 Å, so it doesn't simply lie on the face as that was cut."]}, "run_times": ["a search for a fragment's layers with the learned potential PET-MAD (100 atoms): 1,198 s on 16 vCPUs (AMD EPYC).", "anneals by molecular dynamics, and relaxations with a learned potential, and not DFT (92 atoms): 98 s on one shared H100.", "relaxations with a learned potential, and not DFT (92 atoms): 2 s on one shared H100.", "rev-vdW-DF2 relaxation of a slab in our DFT code, 5 runs (92 atoms): 45 to 101 s each on 16 vCPUs (AMD EPYC).", "rev-vdW-DF2 single point on a slab in our DFT code, with a search for lower electronic states, 3 runs (92 to 97 atoms): 27 to 262 s each on 16 vCPUs (AMD EPYC, Intel Xeon).", "a search for a fragment's poses with the learned potential PET-MAD (89 atoms): 140 s on 16 vCPUs (AMD EPYC).", "a search for a step's saddles with the learned potential PET-MAD, 2 runs (89 to 97 atoms): 957 to 1,162 s each on 16 vCPUs (AMD EPYC, Intel Xeon).", "a search for a fragment's poses among spectators with the learned potential PET-MAD (97 atoms): 468 s on 16 vCPUs (AMD EPYC).", "rev-vdW-DF2 search for a saddle and its ends in our DFT code, with the learned potential PET-MAD choosing the steps (97 atoms): 959 s on 16 vCPUs (AMD EPYC).", "r²SCAN+rVV10 single point on a slab in our DFT code, with a search for lower electronic states, 2 runs (92 to 97 atoms): 150 to 190 s each on 16 vCPUs (AMD EPYC, Intel Xeon).", "optB88-vdW single point on a slab in our DFT code, with a search for lower electronic states, 2 runs (92 to 97 atoms): 41 to 45 s each on 16 vCPUs (AMD EPYC).", "RPBE single point on a slab in our DFT code, with a search for lower electronic states, 2 runs (92 to 97 atoms): 48 to 78 s each on 16 vCPUs (AMD EPYC, Intel Xeon).", "rev-vdW-DF2 force constants of an adsorbate by finite differences in our DFT code (97 atoms): 504 s on 16 vCPUs (Intel Xeon)."]}